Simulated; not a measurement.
{"material": "amorphous Ge₃₂Se₄₄S₂₄", "nominal_atomic_percent": {"Ge": 32.0, "S": 24.0, "Se": 44.0}, "how_its_cells_were_made": "A learned potential (a NEP) cooled 6 melts of about 100 atoms (starting temperature 1200 K) at 0.7 K/ps, under 0.3 GPa, and another, PET-MAD, annealed them. VASP, in r²SCAN+rVV10 without spin, then relaxed each glass's atoms and volume at 0 K. The melts were cooled under a load, which was chosen to bring six trial glasses near their measured densities. So fast a quench leaves more disorder than a real glass has, and the composition may really crystallise or unmix.", "cell": "Number 5 of 6. One cell's values scatter about the glass's.", "atoms_in_the_cell": {"Ge": 32, "S": 24, "Se": 44}, "structure": {"method": "A learned potential's quench, last relaxed in r²SCAN+rVV10 by our DFT code.", "cubic_cell_side_angstrom": 14.352, "positions_angstrom": {"Ge": [[2.62, 4.84, 4.72], [10.94, 12.89, 0.16], [12.4, 2.58, 4.22], [0.36, 6.85, 8.49], [2.4, 12.06, 11.72], [11.29, 2.69, 9.25], [3.9, 0.18, 12.23], [10.98, 5.99, 14.25], [13.04, 9.65, 7.36], [5.96, 4.28, 6.06], [0.75, 9.99, 0.08], [10.62, 13.78, 2.98], [3.55, 13.68, 8.67], [4.69, 6.02, 12.25], [9.73, 10.46, 8.93], [5.73, 9.54, 3.44], [13.87, 3.14, 11.39], [7.98, 5.85, 13.08], [4.5, 1.88, 3.89], [13.09, 12.42, 5.3], [7.32, 9.44, 7.36], [4.71, 11.56, 6.17], [8.33, 12.32, 11.47], [13.88, 5.3, 5.28], [8.66, 2.71, 7.77], [2.08, 13.66, 5.5], [5.45, 3.38, 13.02], [6.06, 10.34, 11.1], [8.09, 2.1, 4.21], [1.59, 5.95, 11.01], [12.79, 3.58, 0.46], [3.19, 9.53, 1.82]], "S": [[5.1, 9.72, 7.37], [8.78, 11.07, 6.97], [6.57, 7.09, 11.85], [10.63, 3.67, 7.33], [1.26, 4.2, 12.33], [3.66, 8.87, 3.92], [4.58, 4.1, 11.09], [2.5, 11.48, 5.78], [5.27, 13.39, 7.26], [2.0, 0.39, 7.44], [2.75, 11.77, 9.51], [12.43, 13.57, 1.69], [10.57, 3.9, 0.54], [0.32, 2.1, 9.61], [4.78, 5.11, 14.3], [4.74, 1.44, 13.86], [9.96, 6.41, 12.28], [3.07, 7.42, 11.85], [0.07, 14.03, 4.59], [14.09, 7.11, 10.65], [6.73, 12.29, 9.99], [8.23, 14.15, 12.77], [1.95, 11.37, 1.39], [12.07, 4.25, 10.65]], "Se": [[10.11, 1.82, 2.89], [13.31, 5.84, 14.12], [9.21, 1.68, 9.81], [10.43, 12.27, 10.29], [11.44, 8.79, 8.88], [1.15, 6.64, 4.19], [12.16, 9.11, 5.22], [3.57, 3.77, 2.81], [11.77, 11.07, 13.2], [7.68, 4.41, 4.39], [4.49, 12.27, 12.85], [6.95, 4.3, 8.21], [8.14, 0.95, 6.27], [12.77, 9.71, 0.48], [7.96, 10.41, 12.75], [7.69, 8.25, 3.87], [8.0, 8.89, 9.6], [13.65, 10.49, 4.06], [6.14, 11.72, 4.31], [4.68, 2.3, 6.19], [7.71, 7.48, 6.09], [7.86, 6.36, 1.07], [2.21, 5.4, 8.8], [0.94, 8.96, 7.65], [13.88, 2.53, 2.23], [13.34, 1.81, 13.26], [11.91, 5.01, 4.05], [1.55, 14.17, 12.34], [6.5, 1.17, 2.75], [9.1, 12.55, 1.65], [9.9, 7.53, 1.34], [5.44, 9.75, 1.09], [1.0, 3.47, 5.82], [12.86, 0.91, 9.18], [3.25, 14.27, 3.54], [10.87, 13.22, 5.24], [0.94, 10.26, 12.06], [7.79, 3.46, 12.88], [4.39, 6.02, 5.86], [12.88, 5.99, 7.32], [1.73, 7.97, 0.83], [13.23, 12.0, 7.62], [10.36, 0.32, 12.99], [4.5, 0.98, 10.09]]}}, "density": {"method": "The volume that VASP's r²SCAN+rVV10 gave after the learned potential's quench.", "known_error": "It was about 4% under the measured density in 32 chalcogenide glasses and films.", "g_per_cm3": 3.69}, "thermal_conductivity": {"method": "Calculated by the harmonic theory of Allen and Feldman, in r²SCAN+rVV10 without spin, by our plane-wave PAW DFT code. That relaxed the cell's atoms again at its volume, to 0.003 eV/Å, and found its force constants by perturbation theory, at 300 eV and Γ. They were interpolated to 4×4×4 wavevectors, with the long-ranged forces of the Born charges. A mode's diffusivity sums its couplings to the others by the heat flux, and we gave that sum's delta function a Gaussian's standard deviation of 0.5 meV, which is four spacings of the lower half of the modes. The modes have Bose–Einstein statistics, and the structure is frozen at every temperature. Anharmonicity, the long free paths of sound waves, any electrons' heat and a film's interfaces are left out.", "known_error": "It usually reads low, and it failed its check on changes. For about 35 chalcogenide glasses and films at room temperature, it gave a median of about 0.75 of the measured value, and 0.6 to 1.15 for eight in ten. Most bulk selenides read about 0.7, as did Ge₂Sb₂Te₅, the best-measured film, while one laboratory's films and two Te-rich glasses mostly read high. It followed the changes among bulk Ge–Ga–Se glasses, but among like tellurides it did worse than assuming none. Other temperatures are unchecked, and many such glasses soften or crystallise below 600 K.", "at_300_k_w_per_m_k": 0.14, "along_x_y_and_z_at_300_k_w_per_m_k": [0.173, 0.11, 0.136], "by_temperature_w_per_m_k": {"100 K": 0.122, "150 K": 0.131, "200 K": 0.136, "250 K": 0.138, "300 K": 0.14, "400 K": 0.141, "500 K": 0.142, "600 K": 0.143}}, "dielectric_response": {"method": "Perturbation theory in r²SCAN+rVV10 by our DFT code, on one shifted k-point, with the ions' part from the harmonic modes at Γ. One soft mode can dominate that part in a cell.", "known_error": "These weren't checked against measurements, and defect levels in a quenched cell's gap can inflate them. In 99 chalcogenide cells the electronic constant was a median 6% above that of a method in VASP, and the static one 9%.", "electronic_dielectric_constant": 5.37, "static_dielectric_constant": 7.41, "mean_born_charges_e": {"Ge": 2.36, "S": -1.33, "Se": -0.99}}, "run_times": ["r²SCAN+rVV10 relaxation, perturbation theory with a field and Allen–Feldman sums in our DFT code (100 atoms): 941 s on 16 vCPUs (AMD EPYC)."]}